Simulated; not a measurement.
{"formula": "NiB", "space_group": "Cmcm", "property": "dilute substitutional solute", "of": {"solute": "Al"}, "method": {"name": "r²SCAN supercell, relaxed in a fixed cell and corrected for its strain", "program": "dft", "known_error": "In pure non-magnetic metals, plain r²SCAN missed 22 measured heats of solution by 0.13 eV on average and up to 0.5, 32 changes of volume by 0.6 Å³ and up to 3.8, with transition metals' the worst, and 18 bindings with a vacancy by 0.07 eV and up to 0.2, and all three heats at saturation were 0.3 to 0.7 eV too high; no compound was checked."}, "notes": ["One atom of Al took the place of one of Ni or B in a supercell of 96 atoms that repeats every 9.4 Å, and the atoms were relaxed in the fixed cell. Each of two unlike sites was calculated."], "values": {"replaces": "Ni", "heat_of_solution_from_its_element_eV": 0.91, "chemical_potential_of_the_replaced_atom_for_that_heat_from_its_element_eV": -0.49, "heat_of_solution_at_saturation_eV": 1.86, "change_of_volume_Å3_per_solute_atom": 4.0}, "structure": {"cell": {"a": 2.917, "b": 7.308, "c": 2.964}, "sites": [["Ni", "4c", 0, 0.1467, 0.25], ["B", "4c", 0, 0.432, 0.25]], "relaxed_in": "r²SCAN", "starting_structure": "a measured one from the Crystallography Open Database"}, "ground_state": {"method": "r²SCAN", "program": "dft", "energy_above_hull_meV_per_atom": 2, "magnetic_order": "none"}, "notes_on_the_results": {"notes": ["Its heat of solution on Ni is 0.91 eV, counted from fcc Al (space group Fm-3m). That is for the growth of the host that favours the solute most, with a chemical potential, counted from the element at 0 K, of −0.49 eV for Ni, in equilibrium with elemental B and solid Ni₄B₃ from the Materials Project. The heat would be 1.87 eV on B, in the growth that favours each. At saturation the heat on Ni is 1.86 eV, with chemical potentials, counted from the elements at 0 K, of −0.95 eV for Al and −0.49 eV for Ni, in equilibrium with elemental B, solid Ni₄B₃ from the Materials Project and solid Ni₁₂AlB₈ from the Materials Project. The higher the heat at saturation, the less dissolves.", "With the Al on Ni, relaxing moves the nearest atoms: 7 B by 0.06 Å outwards on average. The Al ends 0.03 Å off the site, and as nearest neighbours has 7 B at 2.17 to 2.23 Å and 4 Ni at 2.53 Å. By the cell's stress and the host's bulk modulus, each atom of Al would swell the crystal by 4.0 Å³, or 50% of a mean atom's volume. For the fixed cell's strain, 0.01 eV has been taken off its energy there. This state has no moments, and no run started with one on the solute.", "On B the Al would change the volume by +9.5 Å³, and has 2 B at 2.07 Å and 7 Ni at 2.15 to 2.32 Å.", "No site between the atoms was calculated. Each cell was relaxed again after the Al had been pushed 0.3 Å off its place, so that no symmetry could hold it. That gained no more than 0.02 eV. A lower form may still have been missed. Zero-point motion and the entropy of vibrations are left out."]}, "run_times": {"this_property": ["Choice of a supercell: 3 s on 16 vCPUs (AMD EPYC).", "r²SCAN single point (4 atoms, 4,608 k-points): 18 s on 16 vCPUs (AMD EPYC).", "r²SCAN single point, 6 runs: from 11 s (4 atoms, 4,608 k-points) to 2.7 min (96 atoms, 192 k-points) on 16 vCPUs (AMD EPYC), summing to 8.9 min.", "r²SCAN relaxation in a fixed cell, 6 runs (96 atoms, 3×3×3 k-mesh): from 48 s (4 steps) to 2.2 min (5 steps) on 16 vCPUs (AMD EPYC), summing to 7.9 min.", "Together these used 4.6 vCPU-hours.", "Its runs, timed or not, include those on the perfect crystal, but not any shared ones behind its elements' energies and its competing phases."]}}